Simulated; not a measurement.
{"formula": "SrCoTeO5", "space_group": "C2/c", "property": "dielectric response", "method": {"name": "r²SCAN+U (U = 2.3 eV on Co) finite displacements for the vibrations and the Born charges, by forces and Berry phases, and HSE06 perturbation theory for the electronic permittivity, at 0 K, in its magnetic order", "program": "dft", "known_error": "In our tests of this method on magnetic insulators in which HSE06 gave a value, most of them with a U, the electronic permittivity was typically 5% from the measured one (12 crystals, whose mean errors reached 10%), and the static one typically 7% (15, many measured at room temperature, whose mean errors reached 21%)."}, "notes": ["Perturbation theory here doesn't take r²SCAN with spin, so the electronic permittivity is HSE06's, on the same structure.", "The indices and the reflectance, at normal incidence, hold well below the gap and above the vibrations, and the polarisability is by Clausius and Mossotti's relation. A single permittivity is a mean over directions, and the single index and the reflectance follow from the mean electronic permittivity. The principal indices are listed lowest first, and the birefringence is their spread.", "Tensors have x along a and y in the plane of a and b, and a Born tensor is that of the atom at its site's listed position, with a row for each direction of the field. An element's sites are numbered in the structure's order.", "The listed frequencies are harmonic, at Γ and transverse, with each degenerate set given once. Stability away from Γ wasn't calculated.", "The values leave out spin–orbit coupling.", "The remaining notes are on the crystal's structure and ground state.", "In our tests on oxides, the gap in r²SCAN with a U missed measured ones by 0.5 eV on average, and was about as often too wide as too narrow.", "r²SCAN+U can choose the wrong magnetic order, or give one to a crystal that really has none."], "structure": {"cell": {"a": 6.758, "b": 9.449, "c": 7.413, "beta": 112.81}, "sites": [["Sr", "4e", 0, 0.3336, 0.25], ["Co", "4e", 0, 0.6893, 0.25], ["Te", "4a", 0, 0, 0], ["O", "4e", 0, 0.0661, 0.25], ["O", "8f", 0.0944, 0.1889, 0.5863], ["O", "8f", 0.2056, 0.4471, 0.9244]], "relaxed_in": "r²SCAN+U (U = 2.3 eV on Co)", "starting_structure": "a calculated one from the Alexandria database"}, "values": {"static_permittivity": 11.4, "electronic_permittivity": 3.58, "ionic_permittivity": 7.79, "refractive_index": 1.89, "principal_refractive_indices": [1.855, 1.902, 1.915], "birefringence": 0.06, "reflectance_below_the_gap": 0.095, "electronic_polarisability_Å3_per_formula_unit": 12.0, "static_permittivity_tensor": [[11.0, 0, -2.8], [0, 8.59, 0], [-2.8, 0, 14.5]], "electronic_permittivity_tensor": [[3.49, 0, 0.08], [0, 3.67, 0], [0.08, 0, 3.56]], "born_charges_e": [{"site": "Sr", "mean": 2.56, "tensor": [[2.6, 0, 0.27], [0, 2.73, 0], [0.25, 0, 2.35]]}, {"site": "Co", "mean": 2.18, "tensor": [[1.87, 0, 0.32], [0, 2.51, 0], [-0.07, 0, 2.16]]}, {"site": "Te", "mean": 5.34, "tensor": [[5.12, 0.04, -0.56], [0.4, 4.86, -0.07], [0.07, 0.4, 6.03]]}, {"site": "O1", "mean": -2.2, "tensor": [[-1.61, 0, 0.93], [0, -1.66, 0], [0.86, 0, -3.33]]}, {"site": "O2", "mean": -1.96, "tensor": [[-1.71, 0.16, 0.08], [0.08, -2.31, -0.4], [0.01, -0.44, -1.86]]}, {"site": "O3", "mean": -1.98, "tensor": [[-2.28, -0.41, -0.55], [-0.52, -1.92, -0.24], [-0.57, -0.23, -1.73]]}], "infrared_active_frequencies_cm-1": [66, 129, 145, 165, 192, 199, 207, 216, 247, 278, 285, 327, 348, 388, 392, 424, 448, 458, 474, 628, 643, 654, 719, 727], "permittivity_that_each_adds": [2.25, 0.01, 0.02, 0.02, 0.41, 0.12, 0.38, 0.48, 0.11, 1.72, 0.01, 0.08, 0.22, 0.0, 0.26, 0.0, 0.56, 0.11, 0.2, 0.18, 0.26, 0.31, 0.07, 0.01], "other_optical_frequencies_cm-1": [45, 69, 121, 147, 184, 189, 212, 226, 246, 308, 366, 367, 400, 450, 484, 509, 605, 612, 623, 724, 784], "highest_polar_longitudinal_frequency_cm-1": 780}, "ground_state": {"method": "r²SCAN+U", "program": "dft", "energy_above_hull_meV_per_atom": 2, "magnetic_order": "antiferromagnetic"}, "notes_on_the_results": {"notes": ["Of the 7.79 that the ions add to the mean permittivity, 2.25 comes from the vibration at 66 cm⁻¹ (kinetic energy 67% Sr, 21% Te and 11% O) and 1.72 from that at 278 cm⁻¹ (76% O and 19% Te). The polar vibrations' mean frequency, weighted by what each adds and taken over inverse squares, is 116 cm⁻¹.", "The lowest optical vibration's kinetic energy is 63% Sr and 36% O, and the highest one's 99% O.", "The structure's symmetry forbids piezoelectricity.", "For comparison, the crystal was relaxed again and calculated wholly in PBEsol, with a U of 3.32 eV on Co. Its volume there is the same. Its gap on the k-mesh is then 1.34 eV. That gives a mean electronic permittivity of 4.37 and a static one of 12.8, with the lowest vibration at 38 cm⁻¹. That relaxation, and any run in PBEsol with phonons or Berry phases, count in this record's times, but not in its values."]}, "run_times": {"this_property": ["r²SCAN+U finite-difference Γ-point phonons with their ground state (32 atoms, 40 k-points, spin-polarised): 15 min on 16 vCPUs (AMD EPYC).", "r²SCAN+U single point with Berry-phase polarisation, 25 runs (32 atoms, 60 k-points, spin-polarised): 16 to 81 s each on 16 vCPUs (AMD EPYC), summing to 25 min.", "HSE06 single point (32 atoms, 12 k-points, spin-polarised): 8.1 min on 16 vCPUs (AMD EPYC).", "HSE06 DFPT permittivity and Born charges with their ground state (32 atoms, 12 k-points, further k-points of its own for the field's response, spin-polarised): 8.5 min on 32 vCPUs (AMD EPYC).", "PBEsol+U single point, 2 runs (32 atoms, 24 k-points, spin-polarised): 28 to 31 s each on 4 vCPUs (AMD EPYC).", "PBEsol+U single point (32 atoms, 90 k-points, spin-polarised): 24 s on 16 vCPUs (AMD EPYC).", "PBEsol+U search for the lowest filling of the orbitals (32 atoms, 8 k-points, spin-polarised, light settings): 89 s on 4 vCPUs (AMD EPYC).", "PBEsol+U relaxation (32 atoms, 24 k-points, spin-polarised, 6 steps): 27 s on 16 vCPUs (AMD EPYC).", "PBEsol+U single point with band energies, 2 runs (32 atoms, 90 k-points, spin-polarised): 22 s (bands at 10 k-points) and 36 s (bands at 70 k-points) on 16 vCPUs (AMD EPYC).", "PBEsol+U DFPT Γ-point phonons, permittivity and Born charges with their ground state (32 atoms, 48 k-points, further k-points of its own for the field's response, spin-polarised): 9.1 min on 16 vCPUs (AMD EPYC).", "Together these used 21 vCPU-hours."]}}